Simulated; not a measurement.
{"formula": "Cs2LiGdAt6", "space_group": "Fm-3m", "property": "Mössbauer parameters", "of": {"nucleus": "155Gd"}, "method": {"name": "r²SCAN+rVV10", "program": "dft", "known_error": "In our tests its isomer shifts missed 17 measured ones by 0.02 mm/s on average, of a range of 0.7."}, "notes": ["The parameters are for atoms at rest. Velocities are for the γ ray of 86.5 keV.", "The isomer shift is against a source in SmPd₃, from the density at the nucleus by a straight line that is fitted to the measured shifts of 17 sites. Thirteen of those sites are in closely related silicides, and none is in an oxide.", "The values leave out spin–orbit coupling.", "The remaining notes are on the crystal's structure and ground state.", "Nearly all the compounds of At from which the hull is built are copies of like elements' compounds, so a missing competing phase is likelier than usual.", "Spin–orbit coupling, left out unless a result names it, is strong in At. In our r²SCAN tests it raised four astatides' formation energies by 0.2 eV per At atom, lowered KAtF₄'s by as much, and narrowed the astatides' gaps by up to 0.9 eV.", "The gap in r²SCAN+rVV10 is typically 20 to 30% too narrow, by our tests.", "With spin–orbit coupling a gap in r²SCAN+rVV10 is usually too narrow, so it needn't be nearer the real one than the gap without.", "r²SCAN+rVV10 can choose the wrong magnetic order, or give one to a crystal that really has none."], "caution": "The crystal's structure or ground state is in some doubt; see the notes after the results.", "structure": {"cell": {"a": 12.229}, "sites": [["Cs", "8c", 0.25, 0.25, 0.25], ["Li", "4a", 0, 0, 0], ["Gd", "4b", 0.5, 0.5, 0.5], ["At", "24e", 0.2459, 0, 0]], "relaxed_in": "r²SCAN+rVV10", "starting_structure": "a guess, made by putting other elements into another crystal's structure, with its cell estimated from like compounds, by learned potentials and a fit to DFT's volumes"}, "values": {"sites": {"Gd": {"isomer_shift_mm_per_s": 0.54, "quadrupole_coupling_mm_per_s": 0}}}, "ground_state": {"method": "r²SCAN+rVV10", "program": "dft", "energy_above_hull_meV_per_atom": 11, "magnetic_order": "antiferromagnetic", "kind_of_order_is_decided_in_this_method": false}, "notes_on_the_results": {"notes": ["No hyperfine field is given, since in our tests at Eu and Gd its contact part was 3 to 8 times the whole measured field.", "The remaining notes are on the crystal's structure and ground state.", "The magnetic order is undecided, since the lowest states are too close to rank with confidence. The spins lie 8.6 Å or more apart and hardly couple, so they would be paramagnetic at all but the lowest temperatures.", "The ground state's band edges weren't searched for again with spin–orbit coupling, so its gap with that may be too wide."]}, "run_times": {"this_property": ["r²SCAN+rVV10 single point with electric field gradients (20 atoms, 54 k-points, spin-polarised): 62 s on 16 vCPUs (Intel Xeon)."]}}